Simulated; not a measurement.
{"material": "amorphous Sn₅₂Zn₄₈ oxide", "family": "amorphous oxide semiconductors", "design": {"base": "Sn", "second": "Zn", "second_percent": 48, "third": null, "third_percent": 0, "fourth": null, "fourth_percent": 0}, "nominal_atomic_percent": {"O": 60.32, "Sn": 20.63, "Zn": 19.05}, "method": "One cell of this glass, which learned potentials quenched from the melt and DFT then relaxed. One cell's values scatter about the glass's. Springs kept the hot anions from pairing. So fast a quench leaves more disorder than a real glass has, and the composition may really crystallise or unmix. VASP then calculated the cells in r²SCAN+rVV10 at one k-point, without spin. A cell counts as relaxed if no force is over 0.15 eV/Å. A learned potential proposes how the ions follow a strain or a field, and directions in which it slides are pinned. That can leave one cell's modulus a fifth too high. The moduli are Voigt's averages, an upper bound. Neighbours are counted within 1.32 times the cation's usual distance to its three nearest anions, and their means are over the cations. The mean bond length averages each kind of bond's median. The formation energy is from the elements' crystals and molecules, whose runs had their own cutoff and k-meshes, with no correction. The electrons' responses are plain r²SCAN's. The spectrum is of independent electrons on a finer mesh, with the empty bands raised by HSE06's shift. Tauc's line is fitted where α is 30,000 to 200,000 per cm, and no gap is given where it ends well below the cells' lowest transitions. The index is at 633 nm, from ε∞ in a finite field, with that spectrum's dispersion.", "check_against_measurements": {"summary": "Against measurements on dense films and bulk glasses of oxides and oxynitrides, this method's mean error, and its root-mean-square error in a change, were: density 1% low and 5% (45 cases); Young's modulus 18% low and 21% (29 cases); index 1% high and 3% (34 cases); dielectric constant κ 3% low and 37% (76 cases); Tauc gap 13% low and 23% (31 cases, and 1 with no value). Over amorphous materials of all sorts, they were 1% high and 2% for 50 bond lengths, and 1% high and 13% for 53 coordination numbers. No formation energy or thermal conductivity was compared.", "properties": {"density": {"bar": "met", "least_change_taken_as_resolved": "12%"}, "Young's modulus": {"bar": "missed, with an error in a change of 21% (23% among films), against a bar of 11% and 64% for predicting no change", "least_change_taken_as_resolved": "26%"}, "refractive index": {"bar": "missed, with an error in a change of 4.1% among films, against a bar of 3.5% and 19% for predicting no change", "least_change_taken_as_resolved": "7%"}, "dielectric constant κ": {"bar": "missed, with an error in a change of 37% (45% among films), against a bar of 15% and 90% for predicting no change", "least_change_taken_as_resolved": "57%"}, "mean bond length": {"bar": "missed, with an error in a change of 2.7% among films, against a bar of 2% and 22% for predicting no change", "least_change_taken_as_resolved": "4%"}, "mean coordination number": {"bar": "missed, with an error in a change of 13% (15% among films), against a bar of 10% and 69% for predicting no change", "least_change_taken_as_resolved": "17%"}}}, "atoms_in_the_cell": {"O": 61, "Sn": 21, "Zn": 19}, "density_g_per_cm3": 6.088, "youngs_modulus_gpa": 106.986, "mean_coordination": 5.2, "mean_bond_length_angstrom": 2.047, "formation_energy_ev_per_atom": -1.663, "bulk_modulus_gpa": 106.587, "shear_modulus_gpa": 40.138, "failures": [], "structure_from_the_learned_potential": {"cubic_cell_side_angstrom": 10.884, "positions_angstrom": {"O": [[7.235, 5.43, 9.487], [2.029, 10.397, 9.981], [4.224, 3.158, 5.86], [7.404, 2.679, 3.212], [0.366, 1.73, 10.24], [9.499, 2.311, 5.231], [4.149, 9.615, 0.648], [10.433, 10.329, 4.326], [5.382, 6.881, 3.451], [1.783, 8.282, 4.153], [3.608, 6.728, 10.417], [5.646, 1.603, 1.502], [9.024, 0.737, 10.653], [8.483, 2.235, 8.353], [1.545, 6.836, 7.491], [3.11, 1.547, 8.464], [8.008, 5.832, 4.608], [5.715, 8.845, 6.054], [9.597, 7.432, 7.902], [0.367, 1.641, 7.589], [1.764, 3.976, 7.281], [2.353, 5.409, 4.783], [9.293, 7.138, 10.469], [9.826, 4.326, 10.625], [0.139, 9.42, 1.321], [2.438, 0.237, 5.782], [7.745, 5.262, 1.889], [4.606, 6.423, 6.126], [0.721, 9.582, 7.318], [8.9, 10.833, 7.127], [7.202, 3.434, 5.774], [1.109, 2.722, 4.577], [3.027, 1.494, 0.686], [10.301, 9.702, 9.583], [2.956, 7.097, 2.114], [9.663, 4.564, 7.358], [2.548, 4.323, 2.234], [6.021, 7.519, 0.823], [7.778, 10.115, 1.505], [7.473, 8.482, 4.099], [3.433, 9.236, 8.276], [1.255, 7.382, 10.252], [7.457, 6.705, 6.931], [9.102, 7.687, 2.057], [6.508, 0.898, 5.365], [7.729, 9.099, 9.818], [4.973, 9.826, 3.157], [5.73, 7.582, 8.912], [7.754, 2.722, 0.475], [4.059, 4.958, 8.43], [10.441, 4.852, 4.946], [5.288, 4.185, 3.271], [0.451, 6.079, 2.046], [10.837, 1.409, 1.946], [5.046, 4.254, 0.311], [4.174, 1.611, 3.768], [9.989, 3.85, 2.538], [5.798, 0.199, 9.872], [1.964, 4.307, 10.306], [10.215, 7.763, 5.331], [2.197, 10.697, 2.526]], "Sn": [[5.702, 2.656, 4.556], [7.966, 1.647, 6.496], [9.187, 9.105, 0.42], [9.817, 2.552, 0.68], [0.973, 4.513, 3.419], [9.886, 0.681, 8.812], [4.584, 8.19, 2.056], [3.464, 4.844, 6.525], [7.09, 0.734, 0.385], [4.08, 0.456, 2.165], [9.303, 6.243, 6.228], [8.592, 3.972, 4.14], [0.108, 3.306, 6.392], [1.191, 0.241, 0.777], [6.416, 3.686, 1.66], [5.249, 5.793, 9.857], [0.391, 8.128, 8.678], [7.812, 7.327, 8.894], [2.278, 10.783, 7.73], [6.347, 7.136, 5.253], [9.539, 5.838, 1.096]], "Zn": [[6.245, 10.003, 4.631], [3.971, 0.712, 9.967], [9.379, 8.718, 3.716], [2.112, 5.914, 0.728], [3.235, 3.426, 0.624], [4.556, 8.092, 7.331], [8.592, 4.104, 8.999], [2.263, 5.78, 9.029], [10.074, 9.656, 6.114], [7.203, 7.178, 2.401], [2.854, 1.953, 5.132], [3.827, 5.547, 3.326], [1.728, 2.811, 9.05], [10.626, 1.28, 3.854], [5.804, 9.085, 10.279], [1.145, 8.043, 2.37], [1.64, 10.118, 4.367], [1.452, 7.241, 5.623], [2.946, 8.602, 10.14]]}}, "structure_relaxed_by_dft": {"cubic_cell_side_angstrom": 10.872, "positions_angstrom": {"O": [[7.229, 5.424, 9.482], [2.018, 10.394, 9.964], [4.224, 3.154, 5.854], [7.399, 2.662, 3.204], [0.361, 1.737, 10.222], [9.482, 2.307, 5.233], [4.156, 9.606, 0.626], [10.42, 10.316, 4.319], [5.373, 6.877, 3.447], [1.81, 8.277, 4.155], [3.595, 6.715, 10.401], [5.639, 1.603, 1.493], [9.015, 0.733, 10.641], [8.48, 2.234, 8.35], [1.532, 6.826, 7.488], [3.119, 1.546, 8.447], [7.995, 5.824, 4.599], [5.701, 8.852, 6.045], [9.587, 7.421, 7.892], [0.374, 1.625, 7.572], [1.766, 3.973, 7.278], [2.347, 5.398, 4.782], [9.273, 7.13, 10.453], [9.823, 4.328, 10.614], [0.134, 9.413, 1.321], [2.437, 0.234, 5.78], [7.742, 5.249, 1.891], [4.594, 6.427, 6.122], [0.704, 9.584, 7.321], [8.882, 10.82, 7.119], [7.189, 3.437, 5.772], [1.105, 2.715, 4.576], [3.018, 1.495, 0.685], [10.287, 9.69, 9.582], [2.95, 7.092, 2.109], [9.653, 4.558, 7.349], [2.544, 4.309, 2.237], [6.017, 7.48, 0.807], [7.758, 10.103, 1.507], [7.473, 8.477, 4.101], [3.413, 9.223, 8.272], [1.238, 7.366, 10.252], [7.447, 6.698, 6.923], [9.095, 7.679, 2.053], [6.502, 0.894, 5.363], [7.724, 9.097, 9.792], [4.98, 9.812, 3.131], [5.72, 7.578, 8.9], [7.75, 2.727, 0.468], [4.074, 4.934, 8.425], [10.43, 4.847, 4.943], [5.288, 4.181, 3.273], [0.45, 6.076, 2.058], [10.824, 1.41, 1.946], [5.039, 4.258, 0.317], [4.174, 1.593, 3.768], [9.984, 3.838, 2.539], [5.804, 0.213, 9.844], [1.949, 4.296, 10.299], [10.21, 7.754, 5.321], [2.201, 10.669, 2.517]], "Sn": [[5.696, 2.645, 4.551], [7.951, 1.649, 6.497], [9.17, 9.096, 0.42], [9.81, 2.556, 0.678], [0.972, 4.506, 3.422], [9.878, 0.673, 8.799], [4.584, 8.174, 2.037], [3.469, 4.837, 6.523], [7.084, 0.736, 0.381], [4.078, 0.454, 2.156], [9.298, 6.236, 6.216], [8.58, 3.967, 4.131], [0.112, 3.296, 6.389], [1.187, 0.245, 0.775], [6.409, 3.682, 1.658], [5.245, 5.794, 9.852], [0.387, 8.119, 8.672], [7.799, 7.318, 8.879], [2.266, 10.779, 7.726], [6.339, 7.14, 5.25], [9.532, 5.837, 1.095]], "Zn": [[6.237, 10.004, 4.612], [3.968, 0.697, 9.954], [9.378, 8.718, 3.703], [2.103, 5.907, 0.73], [3.235, 3.426, 0.622], [4.54, 8.097, 7.319], [8.58, 4.102, 8.993], [2.254, 5.763, 9.015], [10.051, 9.636, 6.106], [7.201, 7.166, 2.41], [2.848, 1.953, 5.13], [3.822, 5.543, 3.331], [1.736, 2.802, 9.044], [10.611, 1.275, 3.855], [5.797, 9.086, 10.254], [1.146, 8.043, 2.378], [1.644, 10.113, 4.361], [1.458, 7.224, 5.613], [2.933, 8.585, 10.139]]}}, "run_times": ["melt and quench on the learned potential PET-MAD-S 1.6, 3 runs (101 atoms): 8,830 to 10,405 s each on 4 vCPUs (AMD EPYC).", "r²SCAN+rVV10 relaxation in VASP, 6 runs (98 to 101 atoms): 777 to 1,777 s each on 16 vCPUs (AMD EPYC, Intel Xeon).", "r²SCAN response to a field in VASP, 4 runs (98 to 101 atoms): 1,557 to 4,742 s each on 16 vCPUs (AMD EPYC, Intel Xeon).", "r²SCAN+rVV10 force constants in VASP, 4 runs (98 to 101 atoms): 1,703 to 3,059 s each on 16 vCPUs (AMD EPYC).", "r²SCAN+rVV10 elastic constants in VASP, 6 runs (98 to 101 atoms): 2,300 to 4,929 s each on 16 vCPUs (AMD EPYC, Intel Xeon).", "HSE06 levels in VASP, 4 runs (98 to 101 atoms): 225 to 422 s each on 16 vCPUs (AMD EPYC, Intel Xeon).", "r²SCAN optical spectrum in VASP, 4 runs (98 to 101 atoms): 1,175 to 1,969 s each on 16 vCPUs (AMD EPYC, Intel Xeon).", "melt and quench on the learned potential PET-MAD-S 1.6 (with VASP's single points, to correct its pressure), 3 runs (98 to 101 atoms): 1,835 to 6,668 s each on 16 vCPUs (AMD EPYC, Intel Xeon)."]}